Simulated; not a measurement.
{"formula": "ScInS2", "space_group": "R-3m", "property": "doping limits", "method": {"name": "r²SCAN supercells of the charged native defects, at one k-point, corrected for their size, and set against HSE06's band edges", "program": "VASP 6.6.1, with our DFT code for the band edges and the permittivity, and pydefect 0.10.1 for the correction", "known_error": "Where two crystals' limits differed by 0.75 eV or more, the one with the lower value had reached the higher measured carrier density in 26 of 26 p-type pairs, mostly against three oxides, and 36 of 47 n-type ones, and in wide gaps the limits can be too hopeful by 0.7 eV or more."}, "notes": ["The limits are from vacancies of Sc, In and S; interstitial Sc, In and S; the antisites S on Sc, S on In, Sc on S, Sc on In, In on S and In on Sc. Net charges are in brackets, with any spin. With its electrons paired, each is taken at its usual charges, or, if it has none, at growing charges of both signs, up to one that is too great for it, and beyond 4 only as far as its ions' full charges lead. Unpaired electrons are tried where one of those states has a level for them. A listed state needn't be the defect's stable one anywhere in the gap, and at a high charge may include carriers that the host traps beside it. The supercell has 48 atoms, and its images lie 10.8 Å apart. There, at one mean-value k-point, away from Γ, VASP relaxed 66 defect structures with PBEsol, and then, with r²SCAN, each defect's best at each charge that it held. A relaxation stops, often at its first step in the second functional, once it is predicted to gain under 4 meV more in the first or 8 meV in the second, and that gain is counted. One that runs out of steps may have up to 50 meV left. The size correction (after Kumagai and Oba) uses a static permittivity of 44 to 119 by axis.", "A limit is the Fermi level at which the first of these native defects costs nothing, and says nothing of whether a dopant dissolves or is shallow."], "caution": "The crystal's structure or ground state is in some doubt; see the notes after the results.", "values": {"host_band_gap_eV": 0.83, "p_type_limit_above_valence_band_eV": null, "n_type_limit_below_conduction_band_eV": 0.75, "growth_for_these_limits": "the only one that competing phases leave"}, "structure": {"cell": {"a": 3.753, "c": 22.289}, "sites": [["Sc", "3a", 0, 0, 0], ["In", "3b", 0, 0, 0.5], ["S", "6c", 0, 0, 0.2691]], "relaxed_in": "r²SCAN", "starting_structure": "a calculated one from the Alexandria database"}, "ground_state": {"method": "r²SCAN", "program": "our DFT code", "energy_above_hull_meV_per_atom": 49, "magnetic_order": "none"}, "notes_on_the_results": {"notes": ["Aligned by the mean electrostatic potential, HSE06's valence-band top lies 0.18 eV below r²SCAN's, and its conduction-band bottom 0.04 eV above r²SCAN's, whose gap is 0.62 eV with the supercell's settings. The chemical potentials are bounded by the crystal's competing phases, calculated in our DFT code with r²SCAN at 0 K. Any lower form of its own formula is ignored. These energies put the crystal 49 meV per atom above its competing phases of other formulas, so it is taken as level with them, which narrows the chemical potentials' range or fixes them.", "p-type limit: not settled, since the whole cell rearranged around one form of Sc on S (5+), which might pin first. The structures that did settle put it at −0.25 eV or more, counted from the valence-band top into the gap. Only with the Fermi level at that value would In on S (3+) cost nothing. This is with chemical potentials, counted from the elements at 0 K, of −3.37 eV for Sc, 0.00 eV for In and −1.41 eV for S, in equilibrium with elemental In, solid Sc₂S₃ from the Materials Project and solid InS (structure by analogy). The limit depends on how stable solid InS really is, for which only a predicted structure was used.", "In that growth, with the Fermi level at the valence-band top, the formation energies, in the order in which the donors would pin it, are 0.76 eV for In on S (3+), 0.83 eV for interstitial In (3+), 0.35 eV for interstitial In (+), 1.34 eV for interstitial Sc (3+), 0.92 eV for interstitial In (2+, spin 1/2), 0.99 eV for the S vacancy (2+), 1.25 eV for In on S (2+, spin 1/2), 1.69 eV for interstitial Sc (2+, spin 1/2), 4.46 eV for Sc on S (5+), 4.31 eV for Sc on S (4+, spin 1/2), 4.04 eV for Sc on S (3+, spin 1), 1.59 eV for In on S (+), 4.19 eV for Sc on S (2+, spin 1/2), 2.29 eV for S on In (+), 5.04 eV for Sc on S (+, spin 1) and 5.58 eV for S on Sc (+). Where a defect costs more at a greater charge, by these energies it never takes that charge with the Fermi level in the gap. For a lower form of Sc on S (4+, spin 1/2), Sc on In (2+) and Sc on In (+) there is only a rough estimate from PBEsol, by which each would pin the Fermi level later. In on S (3+) has 3 In at 2.99 to 3.05 Å and 3 Sc at 3.33 to 3.41 Å, where S had 3 Sc at 2.60 Å and 3 In at 3.15 Å, and lies 0.8 Å off the site.", "n-type limit: 0.75 eV, counted from the conduction-band bottom into the gap. With the Fermi level there, the In vacancy (−) costs nothing. This is in the same growth.", "In that growth, with the Fermi level at the conduction-band bottom, the formation energies, in the order in which the acceptors would pin it, are −0.75 eV for the In vacancy (−), 0.32 eV for In on Sc (2−), 1.34 eV for In on S (3−), 0.45 eV for In on Sc (−, spin 1/2), 1.47 eV for interstitial S (2−), 1.50 eV for In on S (2−, spin 1/2), 1.97 eV for the S vacancy (2−), 1.58 eV for In on S (−), 2.14 eV for the S vacancy (−, spin 1/2), 2.25 eV for interstitial S (−, spin 1/2) and 4.01 eV for S on Sc (−). For the Sc vacancy (3−), S on Sc (3−), S on Sc (5−), Sc on S (−) and Sc on S (3−) there is only a rough estimate from PBEsol, by which each would pin the Fermi level later. Around the In vacancy (−), its 6 nearest S (at first 3.15 Å away) move by under 0.05 Å on average, and its 6 nearest In (at first 3.75 Å away) move about 0.1 Å inwards.", "S on Sc (3+), S on Sc (2+), S on In (3+) and S on In (2+) are left out, since each doesn't hold that charge here, and takes electrons from the valence band or from distant atoms. Whether a defect holds a charge was tested only in PBEsol or r²SCAN, so a state that is left out might be held with the Fermi level between r²SCAN's band edge and HSE06's. A hole or an electron in a wide orbital that is made of a band's own states is taken to move with that band's edge from r²SCAN to HSE06. The formation energies above include that change, which is 0.18 eV for interstitial In (2+, spin 1/2), 0.04 eV for Sc on S (+, spin 1), 0.07 eV for the S vacancy (2−), 0.04 eV for the S vacancy (−, spin 1/2), 0.04 eV for In on S (2−, spin 1/2), 0.07 eV for In on Sc (2−) and 0.04 eV for In on Sc (−, spin 1/2).", "The remaining notes are on the crystal's structure and ground state.", "Another structure of this formula, one built by analogy with a form of TlScS₂, in space group P6_3/mmc, lies 7 meV per atom below the crystal.", "At its size, the gap in r²SCAN is typically 20 to 40% too narrow, by our tests, and can be under half the real one."]}, "run_times": {"this_property": ["Our DFT code, r²SCAN single point, 2 runs (4 atoms): 4 s (100 k-points) and 4 s (400 k-points) on 4 vCPUs (Intel Xeon).", "Our DFT code, HSE06 single point with band energies (4 atoms, 196 k-points, bands at 2 k-points): 23 s on 16 vCPUs (Intel Xeon).", "Our DFT code, r²SCAN single point with band energies (4 atoms, 256 k-points, bands at 4 k-points): 4 s on 4 vCPUs (Intel Xeon).", "Our DFT code, r²SCAN DFPT Γ-point phonons, permittivity and Born charges with their ground state (4 atoms, 196 k-points, further k-points of its own for the field's response): 45 s on 4 vCPUs (Intel Xeon).", "Our DFT code, r²SCAN DFPT Γ-point phonons with their ground state (4 atoms, 722 k-points): 26 s on 16 vCPUs (Intel Xeon).", "pydefect, finite-size charge corrections, 100 runs: 2 to 4 s each on 4 vCPUs, summing to 4.0 min.", "Its runs, timed or not, include those on the perfect crystal, and any on an element, but not those behind its hull of competing phases."]}}